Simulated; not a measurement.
{"formula": "Tb3NiGe2", "space_group": "Pnma", "property": "magnetic moments under pressure", "method": {"name": "r²SCAN, from cells of slightly less and more volume with the shape and atoms relaxed, at 0 K", "program": "our DFT code", "known_error": "In our tests of r²SCAN on three strongly magnetic metals, the net moment's fall with pressure was within 12% of the measured one in two of them, but three times too small in YFe₂, and in 29 crystals whose d ln m/d ln V was 1 or more, another meta-GGA found no magnetic order in half, and typically differed by a factor of two in the rest; none of those tests used our PAW files with 4f in the core."}, "notes": ["The remaining notes are on the crystal's structure and ground state.", "Tb is calculated as trivalent, with its 4f electrons held in the core, so their moment and levels are left out. Its PAW file is pslibrary's, regenerated with an added f projector that was set by agreement with VASP."], "caution": "The crystal's structure or ground state is in some doubt; see the notes after the results.", "values": {"log_moment_slope_with_log_volume": null, "hydrostatic_bulk_modulus_GPa": 80.3}, "structure": {"cell": {"a": 11.406, "b": 4.162, "c": 11.322}, "sites": [["Tb", "4c", 0.0587, 0.25, 0.1275], ["Tb", "4c", 0.2194, 0.25, 0.8033], ["Tb", "4c", 0.381, 0.25, 0.0561], ["Ni", "4c", 0.1282, 0.25, 0.3669], ["Ge", "4c", 0.3063, 0.25, 0.4952], ["Ge", "4c", 0.4806, 0.25, 0.8127]], "relaxed_in": "r²SCAN", "starting_structure": "a calculated one from the Materials Project"}, "ground_state": {"method": "r²SCAN", "program": "our DFT code", "energy_above_hull_meV_per_atom": 0, "magnetic_order_without_4f_moments": "ferromagnetic", "kind_of_order_is_decided_in_this_method": false}, "notes_on_the_results": {"notes": ["With 2% less and more volume (steps of 0.02 in ln V), and the shape and atoms relaxed, in the same magnetic order, the pressure changes by +1.67 and −1.54 GPa, which is a bulk modulus of 80.3 GPa. Each 1% of volume changes a by 0.28%, b by 0.24% and c by 0.48%.", "The remaining notes are on the crystal's structure and ground state.", "The magnetic order is undecided, since a rougher run with opposed spins, which are slight within the atomic spheres, ended near or below parallel spins and wasn't followed up. DFT often gives a metal weak moments, outside its 4f shells, that the real one lacks, so this one's may not be real. In the real crystal, ordered 4f spins can induce such weak moments, and set their order."]}, "run_times": {"this_property": ["Our DFT code, r²SCAN relaxation in a fixed cell, 6 runs (24 atoms, 162 k-points, spin-polarised): from 1.7 min (3 steps) to 5.1 min (4 steps) on 16 vCPUs, summing to 21 min."]}}